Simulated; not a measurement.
{"subject": "a clean grain boundary", "material": "Nb (bcc)", "boundary": "Σ51 (1 1 10)[1-10] symmetric tilt boundary", "method": "Plane-wave PAW DFT in our DFT code, at 0 K, without vibrations or spin–orbit coupling. The cell is a periodic bicrystal of 78 atoms, with two equivalent boundaries about 13 Å apart. r²SCAN relaxed its atoms (to 0.01 eV/Å, from a shaken start in place of the program's test for saddles) and its third vector, with the other two held at r²SCAN's bulk lattice. The boundary's energy is the bicrystal's excess over the perfect crystal, on the same k-points in the plane. The work of separation is the energy to part one boundary into two faces in the same repeat, so it has no plastic work and no larger reconstruction. The faces are as the cut leaves them, and may keep part of the boundary. r²SCAN relaxed the faces on a coarser mesh, and their energy is on the bicrystal's. The values in PBEsol and RPBE are single points on r²SCAN's structures, scaled evenly to each method's own bulk volume. The bicrystal's mesh has 60 k-points, a Gaussian smearing of 0.15 eV is extrapolated to none, and the smooth cutoff's middle is 450 eV in r²SCAN, 450 eV in PBEsol and 450 eV in RPBE. The search for lower electronic states was on for these energies.", "search": "Potentials only proposed the structures. 929 trials, many with annealing, varied the grains' slide and the boundary's number of atoms, in repeats of up to 2 coincidence cells. Most ran on the learned potential NEP89, and the learned potential PET-MAD ranked the best. The first two searches, which were independent, ended on the same energy. r²SCAN relaxed 5 candidates, and this is the lowest that ended soundly, or the simplest within 0.003 J/m² plus 0.7% of it. The cut is the weakest that the potential found among 69 flat and wavy ones, with the two weakest compared in r²SCAN.", "lab_check": "This sort missed its lab check, of clean boundaries in metals. The median of three of our higher-energy boundaries stood for a polycrystal. The energies were measured hot, and ours are at 0 K. Works of separation are unchecked.", "our_tests": "These are of samples from all our crystals. Of 62 boundaries searched again, about three times as long and from other seeds, 4 fell by 3 to 5% in energy and no other by over 1%. In 30, grains 1.7 times as thick changed the energy by 1.3% on average (at most 6.5%), and the excess volume by 0.03 Å (10% of its mean). Relaxing 13 again, with no symmetry and the program's own tolerances and test for saddles, left 12 within 0.5%, while one grain of the other transformed. On six, VASP's r²SCAN was within 3% of our DFT code's in the work of separation, and in the energy within 4%, or 0.003 J/m² for a twin of 0.02.", "geometry": {"relation": "The upper grain is the lower one turned by 180° about the boundary's normal.", "disorientation_deg": 16.1, "lower_grain's_directions": {"x": "[1-10]", "y": "[55-1]"}, "r²SCAN_lattice_constants_A": [3.303, 3.303, 3.303], "in_series": ["symmetric tilt about [1-10], at 16.1° (the tilt angle, which is 0° on (001))"]}, "boundary_energy_J_m2": {"r²SCAN": 0.807, "PBEsol": 0.896, "RPBE": 0.799}, "work_of_separation_J_m2": {"r²SCAN": 4.24, "PBEsol": 4.48, "RPBE": 3.64}, "agreement": "The methods agree on the sign of the boundary's energy, and span 12% of r²SCAN's value. The methods agree on the sign of the work of separation, and span 20% of r²SCAN's value.", "r²SCAN_plain_faces": {"about": "r²SCAN relaxed the perfect crystal's slab, 14 Å thick or more and in its smallest repeat, at the flat cut on this plane that the potential found weakest. Where the grains' planes differ, it's the mean of their two slabs. The work to those faces is the work of that cleaving less the boundary's energy.", "work_of_cleaving_the_perfect_crystal_J_m2": 5.05, "work_of_separation_to_those_faces_J_m2": 4.25}, "r²SCAN_form": {"about": "A bond joins atoms within 3.99 Å. An atom is disturbed if its nearest shells, of twelve or more atoms, lie, as a root mean square, over a tenth of the shortest bond from their places in either grain. A hole's radius is the distance from its middle to the nearest nucleus. Counts are for one boundary.", "excess_volume_A3_per_A2": 0.05, "repeat_in_coincidence_cells": 1, "repeat's_area_A2": 55.1, "the_boundary's_plane_is": "no mirror or glide plane", "disturbed_atoms_per_nm2": 30.8, "net_bonds_missing_per_nm2": 0.0, "bonds_cut_in_separation_per_nm2": 59.9, "shortest_distances_A": {"bicrystal": {"Nb–Nb": 2.57}, "bulk": {"Nb–Nb": 2.86}}, "roomiest_hole's_radius_A": {"bicrystal": 2.06, "bulk": 1.85}}, "r²SCAN_sites": {"about": "The 12 most disturbed of the boundary's unlike sites, and then the bulk's.", "columns": ["element", "height_over_the_boundary_A", "in_each_repeat", "bonds", "shortest_bond_A", "mean_bond_A", "voronoi_volume_A3", "bader_charge_e"], "rows": [["Nb", 0.0, 1, 12, 2.57, 2.93, 17.0, -0.16], ["Nb", 0.77, 2, 13, 2.57, 3.03, 17.5, -0.12], ["Nb", 0.0, 1, 14, 2.72, 3.12, 19.3, 0.02], ["Nb", 0.93, 2, 15, 2.71, 3.17, 19.0, 0.06], ["Nb", 1.51, 2, 14, 2.57, 3.08, 17.7, -0.06], ["Nb", 0.0, 1, 14, 2.72, 3.05, 18.0, 0.05], ["Nb", 1.76, 2, 15, 2.72, 3.16, 19.1, 0.03], ["Nb", 2.34, 2, 14, 2.58, 3.07, 18.0, 0.0], ["Nb", 2.68, 2, 14, 2.72, 3.09, 18.3, -0.01], ["Nb", 1.69, 2, 14, 2.72, 3.05, 17.9, 0.01], ["Nb", 3.07, 2, 14, 2.65, 3.05, 18.0, 0.02], ["Nb", 3.5, 2, 14, 2.77, 3.07, 18.3, 0.01], ["Nb", "bulk", null, 14, 2.86, 3.05, 18.0, 0.0]]}, "r²SCAN_other_forms": [{"repeat_in_coincidence_cells": 1, "boundary_energy_J_m2": 0.858, "excess_volume_A3_per_A2": 0.03}, {"repeat_in_coincidence_cells": 1, "boundary_energy_J_m2": 0.879, "excess_volume_A3_per_A2": 0.04}], "r²SCAN_structure": {"about": "The relaxed bicrystal, in Cartesian Å. One boundary lies at z = 12.81, and the other at about 0.", "cell": [[4.672, 0.0, 0.0], [0.0, 11.796, 0.0], [0.0, 0.0, 25.618]], "atoms": ["Nb 3.50 10.11 0.00", "Nb 3.50 5.61 0.00", "Nb 1.17 7.82 0.00", "Nb 0.14 0.82 0.77", "Nb 2.51 3.03 0.93", "Nb 0.90 5.42 1.51", "Nb 3.30 7.75 1.69", "Nb 0.90 10.05 1.76", "Nb 2.78 0.55 2.34", "Nb 0.44 2.86 2.68", "Nb 3.04 5.17 3.07", "Nb 0.79 7.56 3.33", "Nb 3.09 9.83 3.50", "Nb 0.63 0.33 3.94", "Nb 2.92 2.64 4.33", "Nb 0.63 4.94 4.66", "Nb 3.00 7.32 4.94", "Nb 0.70 9.63 5.18", "Nb 3.03 0.11 5.58", "Nb 0.66 2.40 5.97", "Nb 2.96 4.70 6.26", "Nb 0.62 7.09 6.55", "Nb 2.99 9.39 6.84", "Nb 0.69 11.68 7.23", "Nb 3.03 2.17 7.63", "Nb 0.66 4.48 7.87", "Nb 2.97 6.85 8.15", "Nb 0.59 9.16 8.48", "Nb 2.96 11.47 8.87", "Nb 0.75 1.96 9.30", "Nb 3.12 4.24 9.48", "Nb 0.70 6.62 9.74", "Nb 2.77 8.94 10.13", "Nb 0.45 11.25 10.47", "Nb 3.24 1.75 11.05", "Nb 0.96 4.04 11.12", "Nb 3.24 6.38 11.29", "Nb 0.18 8.77 11.88", "Nb 2.47 10.97 12.04", "Nb 1.17 1.69 12.81", "Nb 1.17 6.18 12.81", "Nb 3.50 3.97 12.81", "Nb 4.53 10.97 13.58", "Nb 2.16 8.77 13.74", "Nb 3.77 6.38 14.32", "Nb 1.37 4.04 14.50", "Nb 3.77 1.75 14.57", "Nb 1.89 11.25 15.15", "Nb 4.23 8.94 15.49", "Nb 1.63 6.62 15.88", "Nb 3.89 4.24 16.14", "Nb 1.58 1.96 16.31", "Nb 4.04 11.47 16.75", "Nb 1.75 9.16 17.14", "Nb 4.04 6.85 17.47", "Nb 1.67 4.48 17.74", "Nb 3.97 2.17 17.99", "Nb 1.64 11.68 18.39", "Nb 4.01 9.39 18.78", "Nb 1.71 7.09 19.07", "Nb 4.05 4.70 19.36", "Nb 1.68 2.40 19.65", "Nb 3.98 0.11 20.04", "Nb 1.64 9.63 20.44", "Nb 4.01 7.32 20.68", "Nb 1.70 4.94 20.96", "Nb 4.09 2.64 21.29", "Nb 1.71 0.33 21.68", "Nb 3.92 9.83 22.11", "Nb 1.55 7.56 22.29", "Nb 3.97 5.17 22.55", "Nb 1.90 2.86 22.94", "Nb 4.22 0.55 23.28", "Nb 1.43 10.05 23.86", "Nb 3.71 7.75 23.92", "Nb 1.44 5.42 24.10", "Nb 4.49 3.03 24.69", "Nb 2.20 0.82 24.85"]}, "notes_on_the_results": {"doubts": ["In r²SCAN the cleaved cell is spin-polarised."]}, "run_times": ["search for the boundary's low forms, on the learned potential NEP89 (in LAMMPS) and the learned potential PET-MAD, 2 runs: 366 to 398 s each on 16 vCPUs (AMD EPYC).", "r²SCAN relaxation of the bulk, in our DFT code (1 atoms): 16 s on 16 vCPUs (AMD EPYC).", "r²SCAN relaxation of one form of the boundary, with single points of it and of the perfect crystal, in our DFT code, 4 runs (74 to 80 atoms): 234 to 505 s each on 16 vCPUs (AMD EPYC, Intel Xeon).", "r²SCAN relaxation of one form of the boundary, with single points of it and of the perfect crystal, in our DFT code (154 atoms): 806 s on 32 vCPUs (Intel Xeon).", "r²SCAN single points of the bicrystal and the perfect crystal, in our DFT code, 3 runs (74 to 80 atoms): 46 to 67 s each on one H100.", "search for the weakest cut, on the learned potential PET-MAD (78 atoms): 51 s on 16 vCPUs (Intel Xeon).", "r²SCAN relaxation and single point of the cleaved cell, in our DFT code, 3 runs (43 to 78 atoms): 53 to 113 s each on one H100.", "PBEsol relaxation of the bulk, in our DFT code (1 atoms): 12 s on 16 vCPUs (AMD EPYC).", "PBEsol single points of the bicrystal and the perfect crystal, in our DFT code (78 atoms): 23 s on one H100.", "PBEsol single point of the cleaved cell, in our DFT code (78 atoms): 24 s on one H100.", "RPBE relaxation of the bulk, in our DFT code (1 atoms): 12 s on 16 vCPUs (AMD EPYC).", "RPBE single points of the bicrystal and the perfect crystal, in our DFT code (78 atoms): 37 s on one H100.", "RPBE single point of the cleaved cell, in our DFT code (78 atoms): 29 s on one H100.", "search for the perfect crystal's weakest flat cut, on the learned potential PET-MAD (43 atoms): 22 s on 8 vCPUs (AMD EPYC)."]}